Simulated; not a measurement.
{"formula": "AgCrTeO6", "space_group": "Cc", "property": "altermagnetism and spin splitting", "method": {"name": "r²SCAN", "program": "dft", "known_error": "Its classing of a given order agreed with a second analysis for all 137 antiferromagnets in our tests, and r²SCAN overstated the largest splitting by 40% in the one metal that we set against photoemission (Yang et al., arXiv:2405.12575)."}, "notes": ["These values belong to the calculated collinear order, which may well not be the real one, and another order would have others.", "A mean splitting is over a k-mesh with points where symmetry allows no splitting, which in our tests made it typically 5% too low, and can hide most of a small one.", "The remaining notes are on the crystal's structure and ground state.", "r²SCAN can choose the wrong magnetic order, or give one to a crystal that really has none."], "caution": "The crystal's structure or ground state is in some doubt; see the notes after the results.", "structure": {"cell": {"a": 5.096, "b": 8.84, "c": 9.589, "beta": 93.42}, "sites": [["Ag", "4a", 0, 0.0018, 0], ["Cr", "4a", 0.0032, 0.3528, 0.2467], ["Te", "4a", 0.002, 0.3062, 0.7463], ["O", "4a", 0.1439, 0.4751, 0.8529], ["O", "4a", 0.1941, 0.1589, 0.8593], ["O", "4a", 0.1941, 0.2186, 0.354], ["O", "4a", 0.3037, 0.3389, 0.1313], ["O", "4a", 0.3068, 0.2781, 0.6369], ["O", "4a", 0.362, 0.0254, 0.1374]], "relaxed_in": "r²SCAN", "starting_structure": "a calculated one from the Open Quantum Materials Database"}, "values": {"is_altermagnet": true, "largest_spin_moment_within_a_sphere_μB": 1.59, "wave_type": "d", "mean_splitting_in_the_top_1_eV_of_filled_states_eV": 0.034, "mean_splitting_in_the_bottom_1_eV_of_empty_states_eV": 0.028, "largest_splitting_in_those_filled_states_eV": 0.284, "is_clearly_below_other_sorts_of_order": false, "best_other_order_less_best_altermagnet_meV_per_magnetic_atom": null}, "ground_state": {"method": "r²SCAN", "program": "dft", "energy_above_hull_meV_per_atom": 59, "magnetic_order": "antiferromagnetic"}, "notes_on_the_results": {"notes": ["In the calculated order, spins are parallel out to 5.10 Å, and opposed in all of the Cr–Cr pairs at 5.46 Å and in all at 5.60 Å. The real crystal's pattern can be another.", "It is an altermagnet, of d-wave type. No translation or inversion takes one spin's atoms to the other's, but a glide reflection does. So the two spins' bands are split, with a sign that changes across two surfaces through Γ. Of the orders that were searched, the best that isn't an altermagnet came out no higher than it. That compares the best order of each sort on the structure and k-points of the search's rougher runs, and so leaves out what each gains by relaxing. An order that alternates from cell to cell is no altermagnet. For each of the 5 distinct ways to double the cell, the one that is most like this order was also run, with no atom moved from this order's own relaxed structure. The lowest of those, which alternates across the (001) planes, lies 6.5 meV per Cr higher.", "The splittings leave out spin–orbit coupling, and are between each band and the same band of the other spin at its k-point. The largest splitting found in the top 1 eV of the filled states is 0.28 eV, between −0.65 and −0.36 eV from the valence top, at a point near k = (0.22, 0.67, −0.42). Bands are paired in order of energy, which understates a splitting where they cross. Here k is in the reciprocal axes of the conventional cell.", "Its class and wave type belong to the distorted crystal, and can be others in space group P-31c, with which the relaxation began.", "The remaining notes are on the crystal's structure and ground state.", "The crystal's relaxation began in space group P-31c with 18 atoms in the primitive cell, and didn't keep that symmetry.", "Without a U, the gap in r²SCAN of a compound with moments on an open d shell can be several times too narrow."]}, "run_times": {"this_property": ["r²SCAN single point, 6 runs (spin-polarised): from 27 s (18 atoms, 96 k-points) to 43 s (36 atoms, 48 k-points) on 16 vCPUs (AMD EPYC), summing to 3.8 min."]}}